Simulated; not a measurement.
{"formula": "Cs2AcPaS4", "space_group": "P2/m", "property": "relaxed structure and formation energy", "method": {"name": "r²SCAN+rVV10", "program": "dft", "known_error": "On compounds of Pa to Cm in our tests, with or without rVV10, it missed over 50 measured formation enthalpies by 0.07 to 0.08 eV per atom and 147 volumes by 2.2% on average."}, "notes": ["A learned potential took the relaxation's first steps, and DFT finished it. No distortion of lower symmetry was looked for, except any that an order of spins or orbitals brings, so the crystal may be unstable against one.", "The values with spin–orbit coupling rest on a further run, with no atom moved and the spins started along c. All the others leave it out. With Pa to Cm we haven't tested the coupling's effect on the formation energy against measurement, and it can differ much between functionals and between programs.", "The hull is built from a list of measured and predicted phases of these elements, in the same method. Most of those were relaxed by a learned potential and then loosely by DFT, which in a few left the potential's cell as it was.", "In our tests the cohesive energies of Th to Cm missed by up to 1 eV per atom.", "The states at the Fermi level are averaged over about 0.1 eV.", "A label such as Cs1 counts that element's sites, in the structure's order.", "The formation energy is relative to bcc Cs, fcc Ac, tetragonal Pa and orthorhombic S₈.", "Our list of phases has no other structure of this formula, so none was compared.", "Few compounds of Pa have been made, so a missing competing phase is likelier than usual.", "A partly filled 5f shell has several states in r²SCAN, and a calculation can end in one that is up to 0.1 eV per atom above the lowest, with another gap and another ranking of the magnetic orders.", "The moments on protactinium are the spins alone, without the orbital moment, which opposes the spin and is usually as large or larger. The real moments on protactinium, and their order, may be quite different, or they may vanish.", "Actinium and protactinium have no stable isotopes, so this crystal is radioactive.", "r²SCAN puts the filled 5f levels of protactinium too high and the empty ones too low, which can close a gap.", "r²SCAN+rVV10 can give a metal moments that are too large, or that the real one lacks, and can choose the wrong order."], "values": {"formation_energy_eV_per_atom": -1.922, "energy_above_hull_meV_per_atom": 48, "cohesive_energy_eV_per_atom": 4.99, "band_gap_eV": 0.0, "states_at_fermi_level_per_eV_per_atom": 0.51, "unenhanced_sommerfeld_coefficient_mJ_per_K2_per_mol_of_atoms": 1.21, "density_g_per_cm3": 5.53, "volume_Å3_per_atom": 31.99, "magnetic_order": "antiferromagnetic", "kind_of_order_is_decided_in_this_method": true, "net_moment_μB_per_formula_unit": 0.0, "formation_energy_with_spin_orbit_eV_per_atom": -1.916, "band_gap_with_spin_orbit_eV": 0.0, "dimensions_of_bonding": 3, "is_polar": false, "nearest_neighbours_Å": {"Pa–S": 2.82, "Ac–S": 2.98, "Cs–S": 3.44}, "neighbours": {"Cs1": "6 S (4 at 3.57 and 2 at 3.59 Å) [CsS₆ octahedron, angles 73 to 107°]", "Cs2": "6 S (4 at 3.44 and 2 at 3.45 Å)", "Ac": "6 S (4 at 2.98 and 2 at 3.00 Å) [AcS₆ octahedron, angles 82 to 98°]", "Pa": "6 S (2 at 2.82 and 4 at 2.85 Å) [PaS₆ octahedron, angles 83 to 97°]", "S1": "1 Pa at 2.82 Å, 2 Ac at 2.98 Å and 3 Cs (2 at 3.44 and 1 at 3.59 Å)", "S2": "2 Pa at 2.85 Å, 1 Ac at 3.00 Å and 3 Cs (1 at 3.45 and 2 at 3.57 Å)"}, "lowest_mixture_of_other_formulas": [{"formula": "CsAcS2", "space_group": "P6_3/mmc", "share_of_atoms": 0.5, "formation_energy_eV_per_atom": -2.192, "structure_is_by_analogy": true}, {"formula": "Cs2PaS3", "space_group": "C2/m", "share_of_atoms": 0.375, "formation_energy_eV_per_atom": -1.747, "structure_is_by_analogy": true}, {"formula": "PaS", "space_group": "Fm-3m", "share_of_atoms": 0.125, "formation_energy_eV_per_atom": -1.753, "structure_is_by_analogy": true}], "energy_above_that_mixture_meV_per_atom": 48}, "structure": {"cell": {"a": 7.445, "b": 4.261, "c": 8.434, "beta": 106.98}, "sites": [["Cs", "1a", 0, 0, 0], ["Cs", "1e", 0.5, 0.5, 0], ["Ac", "1f", 0, 0.5, 0.5], ["Pa", "1g", 0.5, 0, 0.5], ["S", "2m", 0.2497, 0, 0.6942], ["S", "2n", 0.2867, 0.5, 0.3126]], "relaxed_in": "r²SCAN+rVV10", "before_relaxation": {"source": "a calculated one from the Alexandria database", "space_group": "P2/m", "cell": {"a": 7.482, "b": 4.261, "c": 8.498, "beta": 106.72}, "sites": [["Cs", "1a", 0, 0, 0], ["Cs", "1e", 0.5, 0.5, 0], ["Ac", "1f", 0, 0.5, 0.5], ["Pa", "1g", 0.5, 0, 0.5], ["S", "2m", 0.2526, 0, 0.6914], ["S", "2n", 0.2902, 0.5, 0.3158]]}}, "notes_on_the_results": {"notes": ["Through its 6 S, Ac shares edges with 2 Ac and 4 Pa. Through its 6 S, Pa shares edges with 4 Ac and 2 Pa. That count leaves out Cs."]}, "run_times": {"relaxation_and_ground_state": ["The learned potential PET-MAD, first guess at the structure, which DFT may not use (8 atoms): 10 s on 4 vCPUs (AMD EPYC).", "r²SCAN+rVV10 single point, 2 runs (8 atoms): 24 s (140 k-points, light settings) and 55 s (36 k-points, spin-polarised) on 4 vCPUs (AMD EPYC).", "r²SCAN+rVV10 single point, 13 runs (spin-polarised): from 16 s (8 atoms, 128 k-points, light settings) to 53 s (8 atoms, 336 k-points) on 16 vCPUs (AMD EPYC), summing to 7.0 min.", "r²SCAN+rVV10 relaxation (8 atoms, 160 k-points, spin-polarised, 5 steps): 2.1 min on 16 vCPUs (AMD EPYC).", "r²SCAN+rVV10 single point with band energies (16 atoms, 168 k-points, bands at 157 k-points, spin-polarised): 80 s on 16 vCPUs (AMD EPYC).", "r²SCAN+rVV10 single point with density of states (16 atoms, 40 k-points, 320-point k-mesh for the density of states, spin-polarised): 37 s on 16 vCPUs (AMD EPYC).", "r²SCAN+rVV10+SOC single point with density of states (16 atoms, 40 k-points, 320-point k-mesh for the density of states): 11 min on 16 vCPUs (AMD EPYC).", "Together these used 6.1 vCPU-hours."]}}